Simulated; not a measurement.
{"formula": "AgBSe2", "space_group": "I-42d", "property": "band gap", "method": {"name": "HSE06, without phonons or spin–orbit coupling, but for the values that name the coupling", "program": "dft", "known_error": "In our tests on 80 compounds of Cu or Ag, HSE06 missed the measured gap by 0.35 eV on average, and was usually too narrow."}, "structure": {"cell": {"a": 5.79, "c": 9.119}, "sites": [["Ag", "4a", 0, 0, 0], ["B", "4b", 0, 0, 0.5], ["Se", "8d", 0.3302, 0.25, 0.125]], "relaxed_in": "r²SCAN", "starting_structure": "a calculated one from the Alexandria database"}, "values": {"band_gap_eV": 2.62, "gap_type": "direct", "valence_top_at": "Γ", "conduction_bottom_at": "Γ", "least_direct_gap_eV": 2.62, "band_gap_with_spin_orbit_eV": 2.58}, "ground_state": {"method": "r²SCAN", "program": "dft", "energy_above_hull_meV_per_atom": 54, "band_gap_eV": 2.14, "magnetic_order": "none"}, "notes_on_the_results": {"notes": ["The gap with spin–orbit coupling is HSE06's, less the 0.04 eV that the coupling takes from the gap in r²SCAN on this structure."]}, "run_times": {"this_property": ["HSE06 single point with band energies (8 atoms, 75 k-points, bands at 5 k-points): 26 s on 16 vCPUs (AMD EPYC).", "r²SCAN+SOC single point with band energies (8 atoms, 75 k-points, with a search for the band edges over many further k-points): 25 s on 16 vCPUs (AMD EPYC).", "Together these used 14 vCPU-minutes.", "Of these, the runs added for a study of the band edges with spin–orbit coupling (methods run: r²SCAN+SOC) used 6.7 vCPU-minutes.", "A calculation may also rest on runs that weren't added for it."]}}